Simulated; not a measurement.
{"formula": "CaMn2O4", "space_group": "Pbcm", "property": "sound speeds, the Debye temperature, and rough estimates of the thermal conductivity", "method": {"name": "Christoffel's equation for sound, starting from the crystal as relaxed in PBEsol", "program": "dft", "run_in": "PBEsol", "by_quantity": ["Debye temperature, longitudinal speed of sound, transverse speed of sound: PBEsol, from the elastic constants"], "in_general": "The elastic constants, from strained cells in the ground state's own method, give the speeds and the Debye temperature. Cahill's model gives the conductivity of a glass, and Slack's formula a rough one for the crystal, with no scattering calculated and the anharmonicity guessed from Poisson's ratio. In our test on 51 measured crystals, with r²SCAN's elastic constants, Slack's was typically off by a factor of 2.6, either way. The ground state's own program gives the stresses. Our own scripts fit the elastic constants to them, and apply the published formulas."}, "structure": {"cell": {"a": 3.158, "b": 9.81, "c": 9.6}, "sites": [["Ca", "4d", 0.1776, 0.1462, 0.25], ["Mn", "8e", 0.3061, 0.6149, 0.5676], ["O", "4c", 0.0892, 0.25, 0], ["O", "4d", 0.3102, 0.8175, 0.25], ["O", "8e", 0.3068, 0.5276, 0.1077]], "relaxed_in": "PBEsol", "starting_structure": "a measured one from the Crystallography Open Database"}, "values": {"longitudinal_sound_speed_of_a_polycrystal_in_km/s": 6.58, "shear_sound_speed_of_a_polycrystal_in_km/s": 3.81, "Debye_mean_of_the_sound_speeds_in_km/s": 4.2, "highest_sound_speed_in_any_direction_in_km/s": 7.99, "lowest_sound_speed_in_any_direction_in_km/s": 3.43, "acoustic_impedance_of_a_polycrystal_in_MRayl": 31.5, "Debye_temperature_from_the_elastic_constants_in_K": 569, "least_lattice_thermal_conductivity_at_300_K_by_Cahill's_model_in_W/(m_K)": 1.32, "lattice_thermal_conductivity_at_300_K_by_Slack's_formula_in_W/(m_K)": 6.5}, "notes_on_the_results": {"notes": ["Sound, from the elastic constants by the DFT code's PBEsol: in a polycrystal 6.58 km/s lengthwise and 3.81 in shear, from a bulk modulus of 114 GPa, a shear modulus of 69.5 GPa and a density of 4.78 g/cm³. Its acoustic impedance is 31.5 MRayl.", "The three waves' speeds in km/s are 5.84, 3.68 and 3.63 along a; 6.10, 4.22 and 3.68 along b; 7.99, 4.22 and 3.63 along c. Over all directions they range from 3.43 to 7.99.", "Debye temperature: 569 K, from a mean speed of 4.20 km/s, which is over the single crystal's directions and weights the slowest waves most.", "Cahill's model gives 1.32 W/(m K) at 300 K for the conductivity that its lattice would have as a glass, which is roughly the least that it could have.", "Slack's formula gives 6.5 W/(m K) at 300 K, for 28 atoms in the primitive cell and a Grüneisen parameter of 1.49, which is only guessed from Poisson's ratio, 0.25. No scattering of phonons was calculated."]}, "run_times": {"this_calculation": ["PBEsol relaxation in a fixed cell for the elastic constants, 7 runs (56 atoms, 45 k-points, spin-polarised): from 52 s (4 steps) to 2.6 min (5 steps) on 16 vCPUs, summing to 11 min."]}}